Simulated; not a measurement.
{"film": "amorphous InGaZnO₄ of low density (5.53 g/cm³)", "defect": "an oxygen vacancy", "method": "Plane-wave PAW DFT in VASP 6.6.1, with the potentials In_d, Ga_d_GW, Zn, O and H, at 450 eV, in a periodic amorphous cell of about 72 metal atoms, made self-consistent at the one k-point (¼, ¼, ¼). Each run begins with a rough one in PBEsol, which in a charged cell gives a BRMIX warning, as it starts from neutral atoms. Every run is a single point at a structure that r²SCAN relaxed in our DFT code, in a cell that a learned potential had quenched. A defect's structure is a minimum from a search about one site. It needn't be the lowest there, nor its charge the stable one. The cell has one defect for about 100 O, and a uniform background cancels any charge. Its O are matched to the perfect film's by the least movement, which also names any vacant site, and a distance from the defect is from the nearest of that site and its H. r²SCAN and LAK are meta-GGAs, and HSE06 is a screened hybrid. A shift is a core electron's binding energy, as XPS sees it, less its element's mean in the perfect cell. An initial-state shift has no hole, and is that of the depth of r²SCAN's 1s level, for the metals too. A shift with the hole comes from the cost in total energy of taking an electron from one atom's O 1s, In 3d, Ga 2p or Zn 2p shell and out of the cell, while the valence electrons relax, without spin, and the atoms and the other core electrons are held. That cost less the 1s level's depth is set against its mean over eight O, or two atoms of that metal, drawn at random from the perfect cell, and the difference is added to the initial-state shift. A defect's cell is aligned with the perfect one on the levels of the half of the atoms that lie furthest from the defect. The atoms described are any hydroxyl's O, the nearest metal to any H on metal and, where electrons are trapped, the nearby metal or pair of metals whose spheres gain most s electrons in r²SCAN. Beside an H, those must also match the metals that hold the electrons in our DFT code. If that leaves no O or no metal, the most changed one is added, which is that within 4 Å whose 1s level the defect moves most, up or down. In, Ga and Zn count as bonded to O within 2.65, 2.35 and 2.5 Å, and to H within 2.45, 2.2 and 2.25, and H to O within 1.3.", "film's_making": "The film is modelled by 8 cubic, periodic and stoichiometric cells of 168 atoms, with no surface and no hydrogen of their own. A learned potential cooled each from a melt, at 10 K/ps from 1,900 to 700 K, in a swollen box that it then released, which left it less dense, with wider voids. r²SCAN relaxed the cells to zero pressure, though a cube keeps a shear stress of about 1 GPa, and aged them: it put a vacancy (neutral, and +2) or a proton at each O, or a hydride beside each metal atom, relaxed, undid that and relaxed again, and kept any form that was over 0.04 eV lower with no O–O or metal–metal bond. A wider search can still find lower ones. A sputtered or ALD film isn't made so, and its structure may differ.", "known_errors": "An initial-state shift can have the wrong sign beside a defect: in our first 450 or so defects, r²SCAN's hole added 0.4 to 1.0 eV at a hydroxyl, and took 0.3 to 1.0 eV from a metal with trapped electrons, 0.2 ± 0.1 from a hydride's metal and 0.1 ± 0.2 from an O beside a vacancy. Beside a charged defect that was alone, with no free carriers, the shifts would be roughly 0.2 eV higher for each positive charge and lower for each negative one, which can be 100% of them, and that isn't added. The few drawn atoms leave the zero of the shifts with a hole unsure by about 0.04 eV, or 8% of a shift of 0.5 eV. In five defects' cells, a cutoff of 600 eV or four k-points moved r²SCAN's shifts by at most 0.01 eV, or 2% of their mean size. Between gases, such shifts were within about 5% of those of PySCF with all electrons, though each metal had only two or three gases. No larger cell was tried, and no second code has repeated a film.", "lab_check": "Against hydroxyls' measured O 1s shifts in eight crystalline hydroxides and oxyhydroxides, r²SCAN's were 14% (0.16 eV) off on average, mostly too small, which passes our bar of 25%. LAK's and HSE06's were 12% off. In amorphous InGaZnO₄, ZnGa₂O₄ and ZnAl₂O₄, seven separations of O 1s from a metal's line, less the same in that metal's own oxide, were 92% (0.23 eV) off in r²SCAN, which misses that bar, though the sources themselves scatter by 0.1 to 0.3 eV. The shifts of metal–metal bonds in GaSe and InSe had the right sign and were 33% too small, but are too few for a test. No shift at a vacancy or a hydride was checked.", "series": "XPS shifts: oxygen vacancies in amorphous InGaZnO₄ of low density (5.53 g/cm³)", "cell": {"name": "cell 5, site 99", "atoms_with_no_defect": "In24 Ga24 Zn24 O96", "side_Å": 13.09, "film's_density_g/cm³": 5.53}, "charge": "0", "metals_about_the_vacant_site_in_the_perfect_film": "In2Ga", "atoms_within_4_Å_of_the_defect_or_described_below,_by_their_numbers_in_this_cell,_xyz_in_Å": "the vacant site: 0.00 0.00 0.00; Ga 27: 1.09 1.41 0.21; In 20: 0.89 -0.60 -1.49; O 93: -0.37 2.45 0.91; O 166: 0.62 -2.57 0.47; O 145: -2.62 0.63 -0.17; In 12: -2.29 -1.26 0.67; Ga 29: -2.04 1.70 1.23; O 147: -1.84 0.17 2.29; O 116: -1.71 -2.18 -1.23; O 74: 2.38 1.18 1.54; O 161: 2.97 -1.16 -0.11; Zn 61: 2.63 -0.72 1.79; O 134: 1.82 2.72 -0.89; O 85: -0.08 -0.65 -3.40; Ga 45: 0.20 -2.75 2.21; O 130: 1.27 -2.71 -2.07; O 159: -1.65 -2.59 2.18; O 124: 2.62 -0.06 -2.76; O 92: 1.50 -1.87 3.11; Zn 58: 2.42 -3.11 -0.26; In 15: -0.25 -3.81 -1.06; Zn 55: 0.40 3.50 -1.82", "atoms": [{"line": "O 1s of atom 147", "is": "the most changed O within 4 Å", "neighbours_(and_how_many_O_each_metal_has)": "Ga at 1.85 Å (4 O), Ga at 1.87 Å (4 O), In at 2.21 Å (5 O)", "from_the_defect_Å": 2.94, "in_the_perfect_film": "Ga at 1.83 Å (4 O), Ga at 1.86 Å (4 O), In at 2.25 Å (6 O)", "moved_from_there_Å": 0.11, "initial-state_shift_in_r²SCAN_eV": 0.15, "of_which_the_change_from_the_perfect_film_eV": 0.4, "shift_with_the_hole_eV": {"r²SCAN": 0.16, "LAK": 0.16, "HSE06": 0.19}}, {"line": "In 3d of atom 20", "is": "a metal with a share of the trapped electrons", "neighbours": "O at 2.14, 2.21, 2.22 and 2.56 Å; nearest metal Ga at 2.65 Å", "from_the_defect_Å": 1.84, "in_the_perfect_film": "O at 2.05, 2.12, 2.15, 2.19 and 2.29 Å; nearest metal Ga at 2.96 Å", "moved_from_there_Å": 0.3, "s_electrons_gained_in_r²SCAN": 0.13, "initial-state_shift_in_r²SCAN_eV": 0.01, "of_which_the_change_from_the_perfect_film_eV": 0.31, "shift_with_the_hole_eV": {"r²SCAN": -0.54, "LAK": -0.5, "HSE06": -0.61}}, {"line": "Ga 2p of atom 27", "is": "a metal with a share of the trapped electrons", "neighbours": "O at 1.86, 1.86 and 1.93 Å; nearest metal In at 2.65 Å", "from_the_defect_Å": 1.8, "in_the_perfect_film": "O at 1.84, 1.84, 1.86 and 1.87 Å; nearest metal Zn at 3.03 Å", "moved_from_there_Å": 0.33, "s_electrons_gained_in_r²SCAN": 0.08, "initial-state_shift_in_r²SCAN_eV": -0.14, "of_which_the_change_from_the_perfect_film_eV": 0.16, "shift_with_the_hole_eV": {"r²SCAN": -0.68, "LAK": -0.72, "HSE06": -0.73}}], "other_atoms_within_4_Å": {"columns": "the atom (and its neighbours), its distance from the defect in Å, its initial-state shift in r²SCAN, and the change in that from the perfect film, in eV", "rows": ["O 93 (InGa2) 2.64 0.40 0.06", "O 166 (InGaZn) 2.69 -0.60 0.06", "O 145 (InGa2) 2.70 0.01 0.35", "In 12 (5 O, was 6 O) 2.70 0.23 0.33", "Ga 29 (4 O) 2.92 -0.01 0.13", "O 116 (In4) 3.03 -0.10 0.12", "O 74 (GaZn2) 3.07 -0.33 -0.21", "O 161 (InGaZn2) 3.19 -0.70 -0.39", "Zn 61 (4 O) 3.26 -0.10 -0.12", "O 134 (GaZn2) 3.39 -0.37 -0.25", "O 85 (In3Zn, was In3) 3.46 -0.78 -0.01", "Ga 45 (4 O) 3.53 -0.11 0.07", "O 130 (In3Zn) 3.64 -0.51 0.00", "O 159 (In2Ga) 3.77 0.08 0.14", "O 124 (In2Ga) 3.81 -0.61 -0.10", "O 92 (In2GaZn) 3.92 0.35 -0.07", "Zn 58 (6 O) 3.95 -0.92 -0.20", "In 15 (6 O) 3.96 -0.33 0.06", "Zn 55 (4 O) 3.97 0.06 -0.05"]}, "initial-state_shifts_in_r²SCAN_of_the_cell's_95_O": {"mean_change_from_the_perfect_film_of_the_13_within_4_Å_eV": 0.01, "greatest_eV": {"here": 0.96, "at_the_same_sites_in_the_perfect_film": 0.98}, "number_over_+0.8_eV": {"here": 4, "at_the_same_sites_in_the_perfect_film": 4}}, "mean_seconds_for_one_hole_on_16_vCPUs,_with_the_last_two_starting_from_r²SCAN's_orbitals": {"the start in PBEsol": 256, "r²SCAN": 416, "LAK": 544, "HSE06": 2930}, "run_times": ["r²SCAN ground state, with core levels and field gradients, in VASP, 2 runs (167 to 168 atoms): 653 to 856 s each on 16 vCPUs (AMD EPYC, Intel Xeon).", "single points with a core hole in r²SCAN, then LAK, then HSE06, in VASP, 3 runs (167 atoms): 3,421 to 5,213 s each on 16 vCPUs (AMD EPYC, Intel Xeon).", "LAK ground state, with core levels and field gradients, in VASP (167 atoms): 1,052 s on 16 vCPUs (AMD EPYC).", "HSE06 ground state, with core levels and field gradients, in VASP (167 atoms): 4,042 s on 16 vCPUs (AMD EPYC)."]}